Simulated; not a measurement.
{"formula": "Nd2Cu2O5", "space_group": "Pbam", "property": "altermagnetism and spin splitting", "method": {"name": "r²SCAN+U (U = 3 eV on Cu)", "program": "our DFT code", "known_error": "Its classing of a given order agreed with a second analysis for all 137 antiferromagnets in our tests, so it is as sure as the calculated order and structure."}, "notes": ["The class leaves out the moments of the 4f electrons that are held in the core, and so holds only while those have no order of their own.", "The remaining notes are on the crystal's structure and ground state.", "Nd is calculated as trivalent, with its 4f electrons held in the core, so their moment and levels are left out. Its PAW file is pslibrary's, regenerated with an added f projector that was set by agreement with VASP.", "In our tests on ten oxides and oxychlorides of divalent Cu, the gap in r²SCAN with a U missed measured ones by 0.4 eV on average, and was from 1.0 too narrow to 0.4 too wide.", "r²SCAN+U can choose the wrong magnetic order, or give one to a crystal that really has none."], "structure": {"cell": {"a": 5.728, "b": 10.016, "c": 3.77}, "sites": [["Nd", "4g", 0.1451, 0.1505, 0], ["Cu", "4h", 0.1894, 0.4064, 0.5], ["O", "2b", 0, 0, 0.5], ["O", "4g", 0.2249, 0.4007, 0], ["O", "4h", 0.0891, 0.7034, 0.5]], "relaxed_in": "r²SCAN+U (U = 3 eV on Cu)", "starting_structure": "a calculated one from the Materials Project"}, "values": {"is_altermagnet_without_4f_moments": false, "largest_spin_moment_within_a_sphere_without_4f_moments_μB": 0.6, "best_other_order_less_best_altermagnet_meV_per_magnetic_atom": -118}, "ground_state": {"method": "r²SCAN+U", "program": "our DFT code", "energy_above_hull_meV_per_atom": 32, "magnetic_order_without_4f_moments": "antiferromagnetic"}, "notes_on_the_results": {"notes": ["In the calculated order, spins are opposed in all of the Cu–Cu pairs at 2.87 Å and in all at 3.77 Å. The real crystal's pattern can be another.", "It isn't an altermagnet, since a translation takes one spin's atoms to the other's, which makes the two spins' bands the same at every k-point. Of the orders that were searched, the best altermagnet lies 118 meV per Cu higher. That compares the best order of each sort on the structure and k-points of the search's rougher runs, and so leaves out what each gains by relaxing."]}}